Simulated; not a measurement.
{"formula": "Sc2InSb", "space_group": "I-4m2", "property": "plasma frequency and Fermi velocity", "method": {"name": "r²SCAN", "program": "The DFT code and BoltzTraP2 26.3.1", "known_error": "In our tests on 28 metals, its plasma frequencies missed the measured ones by 13% in the median and were mostly too high, most of all in the magnets Fe and FeSn, at 1.7 and 2.6 times the measured."}, "notes": ["BoltzTraP2 interpolated the bands from 525 irreducible k-points. The sums over the Fermi surface are at 300 K, without spin–orbit coupling. The plasma frequency is Drude's, unscreened. All electrons are taken to have one mean free path λ, which isn't calculated. Correlations that make electrons heavier are left out."], "structure": {"cell": {"a": 4.215, "c": 10.246}, "sites": [["Sc", "2a", 0, 0, 0], ["Sc", "2c", 0, 0.5, 0.25], ["In", "2b", 0, 0, 0.5], ["Sb", "2d", 0, 0.5, 0.75]], "relaxed_in": "r²SCAN", "starting_structure": "a calculated one from the Alexandria database"}, "values": {"plasma_frequency_eV": 3.26, "rms_fermi_velocity_1e5_m_per_s": 4.53, "resistivity_times_mean_free_path_1e-16_ohm_m2": 22.1, "lowest_plasma_frequency_eV": 2.66, "highest_plasma_frequency_eV": 3.52, "resistivity_times_mean_free_path_along_best_axis_1e-16_ohm_m2": 19.0, "resistivity_times_mean_free_path_along_worst_axis_1e-16_ohm_m2": 32.8}, "ground_state": {"method": "r²SCAN", "program": "dft", "energy_above_hull_meV_per_atom": 140, "magnetic_order": "none"}, "notes_on_the_results": {"notes": ["The plasma frequency is 3.52 eV in the ab plane and 2.66 along c, with a root mean square of 3.26. On their own k-mesh, these sums have 0.45 states per eV and atom at the Fermi level.", "The resistivity times λ is 19.0 × 10⁻¹⁶ Ω m² in the ab plane and 32.8 along c, with a harmonic mean of 22.1."]}, "run_times": {"this_property": ["r²SCAN single point with band energies, 5 runs (4 atoms, 512 k-points): from 16 s (bands at 525 k-points) to 31 s (bands at 210 k-points) on 4 vCPUs, summing to 2.0 min.", "BoltzTraP2, band interpolation and Boltzmann transport, 3 runs (4 atoms, 4 bands): from 4 s (89 irreducible k-points) to 5 s (525 irreducible k-points) on 4 vCPUs (AMD EPYC), summing to 13 s.", "Together these used 9.1 vCPU-minutes."]}}